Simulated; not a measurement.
{"formula": "C19H13ClN2", "space_group": "P-1", "property": "band gap", "method": {"name": "HSE06, without phonons or spin–orbit coupling, but for the values that name the coupling", "program": "dft", "known_error": ""}, "notes": ["Coordinates of k are in the reciprocal axes of the conventional cell."], "structure": {"cell": {"a": 3.886, "b": 11.511, "c": 15.571, "alpha": 91, "beta": 95.22, "gamma": 96.51}, "sites": [["C", "2i", 0.0179, 0.3697, 0.3666], ["C", "2i", 0.0178, 0.6088, 0.7887], ["C", "2i", 0.0478, 0.8414, 0.2112], ["C", "2i", 0.0654, 0.8328, 0.5768], ["C", "2i", 0.0752, 0.7033, 0.5578], ["C", "2i", 0.0748, 0.8472, 0.0332], ["C", "2i", 0.0941, 0.6751, 0.7171], ["C", "2i", 0.1075, 0.2466, 0.9296], ["C", "2i", 0.1244, 0.2497, 0.841], ["C", "2i", 0.1671, 0.5014, 0.2225], ["C", "2i", 0.2, 0.481, 0.3766], ["C", "2i", 0.2357, 0.937, 0.1757], ["C", "2i", 0.243, 0.9383, 0.0861], ["C", "2i", 0.2747, 0.5471, 0.3052], ["C", "2i", 0.2768, 0.792, 0.7271], ["C", "2i", 0.4284, 0.0325, 0.2287], ["C", "2i", 0.4381, 0.9728, 0.6846], ["C", "2i", 0.4376, 0.0683, 0.6305], ["C", "2i", 0.4675, 0.8532, 0.797], ["H", "2i", 0.0304, 0.8377, 0.2801], ["H", "2i", 0.0871, 0.8485, 0.964], ["H", "2i", 0.0994, 0.6444, 0.8532], ["H", "2i", 0.0982, 0.3227, 0.5001], ["H", "2i", 0.1795, 0.8852, 0.5267], ["H", "2i", 0.2014, 0.1473, 0.4201], ["H", "2i", 0.2275, 0.5511, 0.1661], ["H", "2i", 0.2699, 0.323, 0.813], ["H", "2i", 0.3386, 0.6904, 0.5427], ["H", "2i", 0.2852, 0.5162, 0.4411], ["H", "2i", 0.3892, 1.011, 0.0577], ["H", "2i", 0.418, 0.6336, 0.3148], ["H", "2i", 0.4639, 0.1837, 0.1414], ["N", "2i", 0.2645, 0.8648, 0.6593], ["N", "2i", 0.4356, 0.1499, 0.5875], ["Cl", "2i", 0.319, 0.3619, 0.9945]], "relaxed_in": "r²SCAN+rVV10", "starting_structure": "a measured one from the Crystallography Open Database"}, "values": {"band_gap_eV": 3.37, "gap_type": "direct", "valence_top_at": "zone-boundary point k = (0.5, 0, 0)", "conduction_bottom_at": "zone-boundary point k = (0.5, 0, 0)", "least_direct_gap_eV": 3.37, "band_gap_with_spin_orbit_eV": 3.37}, "ground_state": {"method": "r²SCAN+rVV10", "program": "dft", "energy_above_hull_meV_per_atom": 235, "band_gap_eV": 2.72, "magnetic_order": "none"}, "notes_on_the_results": {"notes": ["Spin–orbit coupling doesn't change the gap in r²SCAN on this structure, and so is taken not to change HSE06's.", "The remaining notes are on the crystal's structure and ground state.", "Its volume ends 7% smaller than in the measured structure from which it began. The calculation leaves out thermal and zero-point expansion."]}, "run_times": {"this_property": ["HSE06 single point with band energies (70 atoms, 12 k-points, bands at 4 k-points): 49 s on 32 vCPUs (Intel Xeon).", "r²SCAN single point, 2 runs (70 atoms): 19 s (64 k-points) and 26 s (16 k-points) on 16 vCPUs.", "r²SCAN single point with band energies, 2 runs (70 atoms, 16 k-points): 7 s (bands at 8 k-points) and 37 s (bands at 70 k-points) on 16 vCPUs (AMD EPYC).", "r²SCAN+SOC single point with band energies (70 atoms, 16 k-points, with a search for the band edges over many further k-points): 24 s on 16 vCPUs (AMD EPYC).", "Together these used 56 vCPU-minutes.", "Of these, the runs added for a study of the band edges with spin–orbit coupling (methods run: r²SCAN, r²SCAN+SOC) used 30 vCPU-minutes.", "A calculation may also rest on runs that weren't added for it."]}}